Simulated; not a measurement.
{"material": "amorphous SiO₂/largely crystalline HfO₂ with an oxide layer of 75% C and 25% La", "family": "dipole layers between amorphous silica and largely crystalline hafnia", "design": {"dopant": "La", "codopant": "C", "share": 75}, "added_cations_1e14_per_cm2": {"C": 5.44, "La": 1.81}, "method": "Learned potentials made this structure. NEP89 quenched the two films, and PET-MAD relaxed them, and then, with every mass set to 25 u, melted the middle of the stack at 5000 K, held it at 3200 K for 4.5 ps, cooled it to 1400 K in 9 ps and then to 100 K, and relaxed it. r²SCAN at 500 eV (PAW, Γ point, dipole correction) then relaxed it for up to 12 steps, towards 0.12 eV/Å. Atoms tagged 0 stayed where the potentials put them, and those tagged 2 moved as one body. The undoped stacks' and crystalline oxides' values were calculated beforehand in the DFT code, with the same PAW files. A threshold shift is the vacuum step of a blank, which is the same stack with a layer of HfO₂, less this stack's. In trials with C alone, no chain of bonds joined the silica to the hafnia in 12 of 16 cells. The shift of such a cell is that of two separate faces with the oxide between them, and not of a bonded gate stack. About half of the carbon was free CO₂.", "check_against_measurements": "This method missed its check: for six elements, differences between mean shifts were 0.32 V off, where 0.25 was allowed and predicting no change gives 0.44. That supports a large change's direction, and not its size. The other quantities are unchecked.", "limits": "There is no silicon channel, gate metal or fixed charge, and the layer was put at the interface by hand. The potentials have no explicit long-range electrostatics. PET-MAD's energies favour large dipoles more than r²SCAN's do, so it probably exaggerates differences between layers. The slab's free faces can set its gap. The melt's height is fixed by an assumed volume for each oxide, which the added thickness mostly repeats.", "note": "This is one small glass. Its step scatters from glass to glass by 0.6 to 1.2 V, depending on the layer, so only the mean of many is a prediction. A state's shares are as the DFT code divides it among the atoms, and another division would give other shares.", "zero_of_the_shifts": "The blank only adds HfO₂ to HfO₂, which should shift nothing, yet its vacuum step lies 0.26 ± 0.05 V from that of the stack with no layer, for an unknown cause. So the zero of these shifts is unsure by about that much, and those from the blank were mostly more negative than the measured ones.", "r2SCAN": {"vacuum_step_hafnia_less_silica_eV": 0.475, "slab_gap_eV": 3.916, "highest_filled_state_shares": {"Si": 0.0, "O": 0.94, "Hf": 0.01, "C": 0.02, "La": 0.03}, "lowest_empty_state_shares": {"Si": 0.27, "O": 0.7, "Hf": 0.0, "C": 0.02, "La": 0.0}, "threshold_shift_V": -2.015, "largest_force_left_eV_per_angstrom": 0.444, "dopants": {"C": {"effective_coordination_number": 2.29, "oxygen_bond_angstrom": 1.201, "share_of_its_oxygens_on_Si": 0.0, "share_of_its_oxygens_on_Hf": 0.14}, "La": {"effective_coordination_number": 5.42, "oxygen_bond_angstrom": 2.408, "share_of_its_oxygens_on_Si": 0.0, "share_of_its_oxygens_on_Hf": 0.67}}, "Si_O_Si_bridges": 48, "oxygens_on_one_Si": 0, "O_O_bonds": 0}, "structure_from_the_learned_potentials": {"cell_angstrom": [10.5, 10.5, 31.0], "elements": "Si O Si O O O O Si Si Si O Si Si O O O O O Si O O O Si Si O O Si O O Si Si O Si O O O O O Si O O Si O O O O O Si Si O O O O Si Si O O O O O O Si Si O O O O Si O Si O O O Hf Hf O Hf Hf O Hf Hf O O O O O O O O O Hf Hf Hf O O O O O O O Hf Hf Hf Hf O O O O Hf O O O Hf O O Hf O O O O O Hf O O O O O Hf O O O O Hf O Hf Hf Hf Hf O O O O O Hf C O C O La C O O C O C O O O O O O O O O La O C", "tags": "11111001000011011001110101010110000100111000010100101100000111001011101122211121121121111122211112121112121211111212221211212212111211111211122111111111111111111111111", "positions_angstrom": [[6.227, 6.91, 9.806], [9.538, 9.495, 12.85], [1.706, 4.424, 10.877], [3.327, 1.447, 12.406], [7.178, 0.35, 10.096], [4.228, 0.771, 6.314], [3.615, 0.023, 8.669], [10.107, 6.345, 10.395], [8.544, 1.323, 6.43], [1.654, 8.799, 6.935], [7.317, 7.693, 6.412], [6.32, 3.353, 6.467], [7.883, 5.544, 11.921], [7.215, 3.01, 10.425], [10.498, 6.438, 8.856], [6.585, 6.189, 11.218], [8.959, 5.251, 10.755], [3.289, 8.769, 6.766], [4.272, 9.977, 7.284], [6.383, 8.494, 9.818], [0.655, 0.869, 12.558], [8.422, 6.737, 12.953], [1.027, 1.058, 6.146], [5.873, 3.004, 9.492], [3.034, 5.487, 8.332], [4.769, 2.082, 10.244], [7.544, 6.204, 7.054], [9.535, 7.78, 10.912], [8.376, 9.32, 8.295], [4.773, 1.341, 11.693], [7.392, 2.644, 12.005], [3.107, 3.1, 7.441], [0.102, 6.146, 7.276], [7.594, 2.522, 5.882], [7.888, 10.376, 6.015], [8.599, 1.603, 12.341], [9.104, 5.886, 6.747], [1.35, 9.315, 8.476], [1.842, 1.619, 11.769], [9.666, 0.171, 10.392], [0.88, 5.778, 11.226], [2.081, 4.222, 7.976], [1.308, 1.248, 7.751], [0.946, 4.78, 6.968], [2.177, 1.953, 5.368], [1.44, 3.181, 11.847], [8.712, 1.345, 8.075], [6.437, 9.646, 10.901], [7.343, 9.203, 7.015], [6.665, 4.953, 6.474], [5.99, 2.018, 12.553], [1.139, 9.95, 5.888], [5.081, 10.254, 11.511], [4.002, 5.423, 9.607], [8.544, 0.18, 9.199], [5.803, 9.532, 7.406], [6.145, 2.661, 7.945], [0.892, 7.412, 6.626], [7.179, 6.339, 8.633], [7.6, 4.141, 12.722], [1.372, 3.835, 9.389], [9.699, 0.421, 12.027], [2.012, 0.276, 8.863], [4.918, 3.121, 5.63], [3.256, 4.885, 10.93], [10.025, 1.533, 5.786], [1.852, 0.943, 10.302], [8.712, 8.22, 12.257], [5.292, 4.494, 9.404], [3.613, 2.255, 6.141], [4.618, 6.886, 9.69], [7.27, 8.952, 12.104], [2.051, 9.604, 23.783], [9.057, 7.932, 24.914], [0.318, 5.496, 23.305], [3.814, 6.362, 21.335], [9.069, 2.599, 22.699], [7.157, 5.694, 19.24], [9.067, 4.506, 23.811], [5.747, 2.584, 18.809], [5.553, 8.008, 21.247], [7.308, 6.687, 25.042], [5.65, 7.088, 19.497], [7.33, 1.008, 22.487], [5.556, 1.54, 24.488], [9.103, 1.764, 20.712], [0.604, 7.081, 17.649], [2.035, 7.195, 19.64], [0.688, 9.759, 16.584], [3.825, 1.072, 22.49], [3.798, 0.205, 24.321], [7.3, 0.204, 24.332], [5.555, 7.941, 24.907], [2.033, 1.669, 20.707], [7.537, 3.722, 19.284], [9.05, 9.702, 20.026], [9.006, 9.376, 15.914], [3.81, 9.127, 25.624], [3.596, 3.471, 16.503], [9.058, 1.536, 24.504], [0.398, 5.812, 19.228], [9.018, 2.439, 18.701], [3.832, 0.461, 20.461], [3.818, 5.499, 23.304], [3.751, 9.058, 21.543], [2.057, 1.54, 24.486], [7.312, 6.231, 21.376], [2.046, 7.033, 23.107], [3.826, 5.961, 19.279], [3.801, 3.616, 22.25], [7.321, 3.563, 22.314], [2.887, 8.366, 13.172], [2.06, 2.584, 22.645], [5.568, 4.513, 23.801], [5.078, 4.324, 15.066], [0.297, 0.202, 24.331], [5.548, 7.032, 23.101], [3.808, 6.685, 25.044], [10.252, 4.024, 18.684], [0.303, 9.122, 25.632], [5.561, 1.886, 20.747], [7.36, 0.224, 20.562], [7.297, 9.125, 25.632], [7.382, 5.848, 17.316], [2.067, 4.51, 23.802], [0.308, 6.681, 25.05], [5.793, 3.043, 16.72], [7.323, 5.497, 23.303], [0.315, 3.584, 22.259], [7.343, 8.853, 21.624], [7.296, 1.213, 18.702], [5.557, 9.605, 23.772], [2.065, 8.305, 17.943], [0.345, 8.955, 21.507], [0.29, 0.345, 20.48], [9.05, 7.829, 21.16], [5.551, 2.63, 22.706], [2.054, 7.936, 24.912], [0.126, 1.193, 18.651], [5.177, 4.52, 19.09], [0.289, 1.022, 22.498], [9.061, 7.029, 23.106], [9.051, 9.6, 23.786], [2.081, 8.034, 21.402], [10.085, 9.556, 16.252], [3.62, 7.216, 17.704], [2.823, 8.467, 14.318], [9.644, 3.855, 14.88], [7.415, 4.639, 15.563], [1.031, 5.821, 14.415], [5.825, 9.481, 15.205], [4.018, 1.491, 18.691], [9.898, 3.059, 15.831], [1.878, 5.075, 14.173], [6.041, 8.354, 15.061], [2.234, 4.734, 19.08], [5.574, 9.854, 20.12], [8.837, 2.71, 16.59], [2.105, 9.767, 19.514], [0.298, 6.246, 21.319], [0.536, 2.608, 16.106], [6.233, 7.223, 14.886], [2.774, 8.568, 15.476], [8.992, 6.713, 19.472], [1.959, 2.658, 18.1], [0.231, 6.634, 14.649], [4.761, 3.626, 16.07]]}, "structure_after_r2SCAN": {"cell_angstrom": [10.5, 10.5, 31.0], "elements": "Si O Si O O O O Si Si Si O Si Si O O O O O Si O O O Si Si O O Si O O Si Si O Si O O O O O Si O O Si O O O O O Si Si O O O O Si Si O O O O O O Si Si O O O O Si O Si O O O Hf Hf O Hf Hf O Hf Hf O O O O O O O O O Hf Hf Hf O O O O O O O Hf Hf Hf Hf O O O O Hf O O O Hf O O Hf O O O O O Hf O O O O O Hf O O O O Hf O Hf Hf Hf Hf O O O O O Hf C O C O La C O O C O C O O O O O O O O O La O C", "tags": "11111001000011011001110101010110000100111000010100101100000111001011101122211121121121111122211112121112121211111212221211212212111211111211122111111111111111111111111", "positions_angstrom": [[6.238, 6.905, 9.823], [9.539, 9.519, 12.867], [1.721, 4.425, 10.877], [3.336, 1.477, 12.386], [7.17, 0.35, 10.072], [4.228, 0.771, 6.314], [3.615, 0.023, 8.669], [10.138, 6.362, 10.406], [8.544, 1.323, 6.43], [1.654, 8.799, 6.935], [7.317, 7.693, 6.412], [6.32, 3.353, 6.467], [7.921, 5.545, 11.935], [7.226, 3.014, 10.428], [10.498, 6.438, 8.856], [6.623, 6.185, 11.223], [8.996, 5.268, 10.764], [3.289, 8.769, 6.766], [4.272, 9.977, 7.284], [6.378, 8.49, 9.821], [0.67, 0.87, 12.552], [8.448, 6.745, 12.971], [1.027, 1.058, 6.146], [5.888, 3.009, 9.498], [3.034, 5.487, 8.332], [4.779, 2.086, 10.235], [7.544, 6.204, 7.054], [9.577, 7.794, 10.936], [8.376, 9.32, 8.295], [4.788, 1.356, 11.692], [7.407, 2.663, 12.019], [3.107, 3.1, 7.441], [0.102, 6.146, 7.276], [7.594, 2.522, 5.882], [7.888, 10.376, 6.015], [8.61, 1.613, 12.333], [9.104, 5.886, 6.747], [1.35, 9.315, 8.476], [1.846, 1.631, 11.764], [9.661, 0.172, 10.394], [0.93, 5.802, 11.202], [2.081, 4.222, 7.976], [1.308, 1.248, 7.751], [0.946, 4.78, 6.968], [2.177, 1.953, 5.368], [1.428, 3.189, 11.841], [8.712, 1.345, 8.075], [6.448, 9.647, 10.899], [7.343, 9.203, 7.015], [6.665, 4.953, 6.474], [6.001, 2.035, 12.548], [1.139, 9.95, 5.888], [5.103, 10.27, 11.516], [4.014, 5.413, 9.604], [8.544, 0.18, 9.199], [5.803, 9.532, 7.406], [6.145, 2.661, 7.945], [0.892, 7.412, 6.626], [7.179, 6.339, 8.633], [7.657, 4.142, 12.717], [1.375, 3.837, 9.386], [9.706, 0.43, 12.035], [2.012, 0.276, 8.863], [4.918, 3.121, 5.63], [3.279, 4.846, 10.916], [10.025, 1.533, 5.786], [1.852, 0.955, 10.292], [8.742, 8.232, 12.278], [5.31, 4.498, 9.383], [3.613, 2.255, 6.141], [4.627, 6.874, 9.71], [7.302, 8.958, 12.082], [2.354, 10.19, 23.702], [9.36, 8.519, 24.832], [0.621, 6.082, 23.224], [4.109, 6.974, 21.222], [9.373, 3.193, 22.631], [7.444, 6.327, 19.169], [9.37, 5.092, 23.73], [6.048, 3.215, 18.743], [5.844, 8.62, 21.174], [7.611, 7.274, 24.96], [5.934, 7.736, 19.399], [7.627, 1.604, 22.409], [5.859, 2.126, 24.407], [9.392, 2.375, 20.631], [0.885, 7.593, 17.538], [2.311, 7.814, 19.552], [0.271, 10.158, 16.909], [4.136, 1.674, 22.413], [4.102, 0.791, 24.239], [7.603, 0.79, 24.251], [5.858, 8.527, 24.826], [2.34, 2.292, 20.637], [7.83, 4.355, 19.164], [9.36, 10.309, 19.933], [8.619, 9.368, 16.538], [4.113, 9.713, 25.542], [3.904, 3.912, 16.301], [9.361, 2.122, 24.422], [0.703, 6.391, 19.152], [9.319, 3.042, 18.626], [4.132, 1.079, 20.39], [4.121, 6.085, 23.222], [4.038, 9.667, 21.462], [2.36, 2.126, 24.404], [7.594, 6.828, 21.284], [2.35, 7.62, 23.026], [4.123, 6.638, 19.14], [4.106, 4.215, 22.178], [7.625, 4.16, 22.238], [3.118, 9.223, 13.599], [2.364, 3.182, 22.581], [5.871, 5.099, 23.719], [5.421, 4.751, 14.882], [0.6, 0.788, 24.25], [5.852, 7.619, 23.02], [4.111, 7.272, 24.963], [10.57, 4.609, 18.625], [0.606, 9.708, 25.551], [5.866, 2.509, 20.669], [7.666, 0.831, 20.481], [7.6, 9.712, 25.551], [7.652, 6.523, 17.242], [2.37, 5.096, 23.721], [0.611, 7.268, 24.969], [6.106, 3.6, 16.638], [7.626, 6.083, 23.222], [0.618, 4.179, 22.184], [7.649, 9.454, 21.534], [7.594, 1.832, 18.623], [5.86, 10.192, 23.69], [2.238, 8.937, 17.89], [0.643, 9.556, 21.437], [0.605, 0.954, 20.404], [9.359, 8.436, 21.086], [5.858, 3.224, 22.642], [2.357, 8.522, 24.831], [0.439, 1.832, 18.584], [5.458, 5.167, 18.958], [0.588, 1.621, 22.418], [9.364, 7.616, 23.024], [9.354, 10.186, 23.705], [2.378, 8.626, 21.334], [9.692, 9.736, 16.746], [3.831, 7.926, 17.552], [2.902, 9.582, 14.673], [9.939, 4.564, 14.814], [7.706, 5.254, 15.555], [1.455, 6.358, 14.092], [5.636, 9.801, 15.508], [4.322, 2.114, 18.63], [10.219, 3.739, 15.744], [2.228, 5.51, 13.963], [6.025, 8.749, 15.219], [2.56, 5.375, 18.934], [5.874, 10.472, 20.064], [9.166, 3.37, 16.503], [2.366, 10.404, 19.448], [0.612, 6.839, 21.239], [0.858, 3.292, 15.988], [6.406, 7.707, 14.87], [2.684, 9.96, 15.761], [9.298, 7.323, 19.4], [2.275, 3.276, 18.027], [0.724, 7.262, 14.194], [5.077, 4.094, 15.914]]}, "run_times": ["melt and quench of 2 cells with the learned potential PET-MAD, 64 runs (167 atoms): 2,798 to 6,594 s each on 4 vCPUs (AMD EPYC, Intel Xeon).", "r²SCAN relaxation, 121 runs (167 atoms): 194 to 1,022 s each on 16 vCPUs (AMD EPYC, Intel Xeon).", "HSE06 single point, 4 runs (167 atoms): 457 to 934 s each on 16 vCPUs (AMD EPYC, Intel Xeon)."]}